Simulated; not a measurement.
{"formula": "GaSeI", "space_group": "Pca2_1", "property": "Bader charges", "method": {"name": "r²SCAN+rVV10, with Bader's analysis of the density", "program": "our DFT code", "known_error": "In our tests on over 100 crystals, our DFT code's and VASP's mean charges of an element differed by 0.01 e in the median, and by about 0.3 e at most, in perchlorates, where our DFT code's match a calculation with all the electrons."}, "notes": ["A Bader charge is not an oxidation state: in a salt it's usually smaller, and in an alloy it also counts how the atoms share the space.", "Our own script averages the atoms' charges, and gives any maximum of the density on a bond between two like atoms of a non-metal or metalloid to those atoms.", "The values leave out spin–orbit coupling.", "The remaining notes are on the crystal's structure and ground state.", "The gap in r²SCAN+rVV10 is typically 20 to 30% too narrow, by our tests.", "With spin–orbit coupling a gap in r²SCAN+rVV10 is usually too narrow, so it needn't be nearer the real one than the gap without."], "values": {"mean_charges_e": {"Ga": 1.05, "Se": -0.7, "I": -0.36}, "mean_basin_volumes_Å3": {"Ga": 14.7, "Se": 32.2, "I": 48.8}}, "structure": {"cell": {"a": 6.697, "b": 8.971, "c": 6.379}, "sites": [["Ga", "4a", 0.0895, 0.1119, 0], ["Se", "4a", 0.0621, 0.1196, 0.3848], ["I", "4a", 0.0455, 0.644, 0.375]], "relaxed_in": "r²SCAN+rVV10", "starting_structure": "a calculated one, made by putting other elements into a structure from the Materials Project or the Crystallography Open Database and relaxing it with the learned potential PET-OMat"}, "ground_state": {"method": "r²SCAN+rVV10", "program": "our DFT code", "energy_above_hull_meV_per_atom": 0, "magnetic_order": "none"}, "run_times": {"this_property": ["Our DFT code, r²SCAN+rVV10 single point with Bader charges (12 atoms, 96 k-points): 70 s on 4 vCPUs (Intel Xeon)."]}}